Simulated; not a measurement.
{"formula": "MgZn2Br6", "space_group": "C2/c", "property": "Bader charges", "method": {"name": "r²SCAN+rVV10, with Bader's analysis of the density", "program": "our DFT code", "known_error": "In our tests on over 100 crystals, our DFT code's and VASP's mean charges of an element differed by 0.01 e in the median, and by about 0.3 e at most, in perchlorates, where our DFT code's match a calculation with all the electrons."}, "notes": ["Sites are numbered by element in the order of the structure's list, and are given only where an element's atoms differ by 0.05 e or more.", "A Bader charge is not an oxidation state: in a salt it's usually smaller, and in an alloy it also counts how the atoms share the space.", "Our own script averages the atoms' charges, and gives any maximum of the density on a bond between two like atoms of a non-metal or metalloid to those atoms.", "The remaining notes are on the crystal's structure and ground state.", "The gap of a halide in r²SCAN+rVV10 is typically 25 to 35% too narrow, by our tests."], "caution": "The crystal's structure or ground state is in some doubt; see the notes after the results.", "values": {"mean_charges_e": {"Mg": 1.71, "Zn": 1.03, "Br": -0.63}, "charges_of_unlike_sites_e": {"Br1": -0.73, "Br2": -0.66, "Br3": -0.5}, "mean_basin_volumes_Å3": {"Mg": 6.1, "Zn": 13.7, "Br": 35.1}}, "structure": {"cell": {"a": 12.689, "b": 11.53, "c": 6.79, "beta": 100.57}, "sites": [["Mg", "4e", 0, 0.1042, 0.25], ["Zn", "8f", 0.1868, 0.4169, 0.3184], ["Br", "8f", 0.115, 0.0793, 0.6227], ["Br", "8f", 0.128, 0.2489, 0.1229], ["Br", "8f", 0.1239, 0.4117, 0.6303]], "relaxed_in": "r²SCAN+rVV10", "starting_structure": "a calculated one from the Alexandria database"}, "ground_state": {"method": "r²SCAN+rVV10", "program": "our DFT code", "energy_above_hull_meV_per_atom": 34, "magnetic_order": "none"}, "notes_on_the_results": {"notes": ["The remaining notes are on the crystal's structure and ground state.", "The crystal's relaxation moved far from the starting structure."]}, "run_times": {"this_property": ["Our DFT code, r²SCAN+rVV10 single point with Bader charges (18 atoms, 90 k-points): 18 s on 16 vCPUs (Intel Xeon)."]}}